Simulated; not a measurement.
{"formula": "IrPd3Ge2", "space_group": "Ibam", "property": "Bader charges", "method": {"name": "r²SCAN, with Bader's analysis of the density", "program": "our DFT code", "known_error": "In our tests on over 100 crystals, our DFT code's and VASP's mean charges of an element differed by 0.01 e in the median, and by about 0.3 e at most, in perchlorates, where our DFT code's match a calculation with all the electrons."}, "notes": ["Sites are numbered by element in the order of the structure's list, and are given only where an element's atoms differ by 0.05 e or more.", "A Bader charge is not an oxidation state: in a salt it's usually smaller, and in an alloy it also counts how the atoms share the space.", "Our own script averages the atoms' charges, and gives any maximum of the density on a bond between two like atoms of a non-metal or metalloid to those atoms.", "Electrons between the atoms, as in an electride, count as an atom's unless the density has a maximum there.", "The values leave out spin–orbit coupling."], "values": {"mean_charges_e": {"Ir": -0.59, "Pd": -0.15, "Ge": 0.53}, "charges_of_unlike_sites_e": {"Pd1": -0.25, "Pd2": -0.11}, "mean_basin_volumes_Å3": {"Ir": 17.1, "Pd": 16.9, "Ge": 13.1}}, "structure": {"cell": {"a": 5.419, "b": 12.671, "c": 5.47}, "sites": [["Ir", "4a", 0, 0, 0.25], ["Pd", "4b", 0.5, 0, 0.25], ["Pd", "8j", 0.2314, 0.3141, 0], ["Ge", "8j", 0.2325, 0.1249, 0]], "relaxed_in": "r²SCAN", "starting_structure": "a calculated one from the Alexandria database"}, "ground_state": {"method": "r²SCAN", "program": "our DFT code", "energy_above_hull_meV_per_atom": 64, "magnetic_order": "none"}, "run_times": {"this_property": ["Our DFT code, r²SCAN single point with Bader charges (12 atoms, 480 k-points): 13 s on 16 vCPUs (AMD EPYC)."]}}